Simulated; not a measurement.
{"formula": "Bi2InS4F", "space_group": "C2/m", "property": "Seebeck coefficient against doping and temperature", "of": {"carriers": "electrons"}, "method": {"name": "Boltzmann equation at a constant relaxation time, on r²SCAN's bands with spin–orbit coupling", "program": "The DFT code and BoltzTraP2 26.3.1", "known_error": "In our only tests with gaps over 1 eV in r²SCAN, on three oxides and TiCoSb, whose gaps reach 2.2 eV, it fell short of all 14 measured coefficients, typically by a third."}, "notes": ["BoltzTraP2 interpolated the bands from 511 k-points that symmetry leaves distinct, and misses further points near the edges by about 2 meV.", "Each mass is that of one parabolic band with as many electrons and the same conductivity or Seebeck coefficient.", "The values without an axis are for grains of all orientations side by side. In so low a symmetry the axes are the conductivity's principal ones, which are found anew at each doping and temperature.", "While one sign of carrier conducts, the coefficient depends on how the relaxation time changes with energy, and not on its length. The second set of values has scattering in proportion to the density of states, which in doped crystals missed measurements by more, nearly always falling short, and sometimes had the wrong sign.", "The highest power factor is sought among the dopings of 10¹⁷ to 10²¹ per cm³ that give the coefficient the carriers' own sign, and leave the Fermi level within 0.5 eV of the gap.", "Doping only moves the Fermi level in the static crystal's bands, which is crude at 10²¹ per cm³. Phonon drag and polarons are left out, and whether the crystal can be so doped or so heated isn't calculated.", "The remaining notes are on the crystal's structure and ground state.", "Without spin–orbit coupling, the gap in r²SCAN of a compound of Pb, Bi or Po can be far wider than the real one, as it is in PbTe and Bi₂Te₃.", "With spin–orbit coupling a gap in r²SCAN is usually too narrow, so it needn't be nearer the real one than the gap without."], "caution": "Some of these results are doubtful; see the notes after them.", "values": {"net_doping_per_cm3": [1e+18, 1e+19, 1e+20, 1e+21], "seebeck_coefficient_microvolt_per_K": {"300 K": [-556, -358, -169, -42], "600 K": [-637, -439, -245, -85], "900 K": [-688, -490, -294, -122]}, "seebeck_coefficient_with_scattering_by_density_of_states_microvolt_per_K": {"300 K": [-521, -324, -140, -18], "600 K": [-597, -400, -205, -41], "900 K": [-640, -441, -245, -66]}, "seebeck_coefficient_by_axis_microvolt_per_K": {"best conducting": {"300 K": [-557, -360, -170, -47], "600 K": [-641, -443, -249, -86], "900 K": [-690, -492, -296, -117]}, "second": {"300 K": [-547, -350, -160, -31], "600 K": [-623, -425, -230, -70], "900 K": [-672, -474, -278, -110]}, "third": {"300 K": [-588, -389, -193, -45], "600 K": [-663, -465, -268, -111], "900 K": [-722, -524, -328, -160]}}, "conductivity_over_relaxation_time_1e18_per_ohm_m_s": {"300 K": [0.024, 0.24, 2.4, 22], "600 K": [0.023, 0.23, 2.3, 21], "900 K": [0.022, 0.22, 2.2, 20]}, "conductivity_over_relaxation_time_by_axis_1e18_per_ohm_m_s": {"best conducting": {"300 K": [0.037, 0.37, 3.7, 37], "600 K": [0.037, 0.37, 3.7, 36], "900 K": [0.036, 0.36, 3.6, 33]}, "second": {"300 K": [0.028, 0.28, 2.7, 20], "600 K": [0.025, 0.25, 2.4, 19], "900 K": [0.022, 0.22, 2.2, 18]}, "third": {"300 K": [0.0066, 0.067, 0.75, 9.1], "600 K": [0.0082, 0.082, 0.86, 9.6], "900 K": [0.009, 0.09, 0.92, 10]}}, "undoped_seebeck_coefficient_microvolt_per_K": {"900 K": -167}, "undoped_seebeck_coefficient_with_scattering_by_density_of_states_microvolt_per_K": {"900 K": -747}, "undoped_seebeck_coefficient_by_axis_microvolt_per_K": {"best conducting": {"900 K": -291}, "second": {"900 K": -96}, "third": {"900 K": 54}}, "undoped_conductivity_over_relaxation_time_1e18_per_ohm_m_s": {"900 K": 0.00025}, "undoped_conductivity_over_relaxation_time_by_axis_1e18_per_ohm_m_s": {"best conducting": {"900 K": 0.00037}, "second": {"900 K": 0.00026}, "third": {"900 K": 0.00012}}, "undoped_carriers_of_each_sign_per_cm3": {"900 K": 6600000000000000.0}, "fermi_level_above_the_conduction_band_bottom_eV": {"300 K": [-0.11, -0.04, 0.03, 0.23], "600 K": [-0.26, -0.14, -0.01, 0.21], "900 K": [-0.44, -0.26, -0.07, 0.19]}, "conductivity_mass_in_electron_masses": {"300 K": [1.2, 1.2, 1.2, 1.3], "600 K": [1.2, 1.2, 1.2, 1.3], "900 K": [1.3, 1.3, 1.3, 1.4]}, "seebeck_mass_in_electron_masses": {"300 K": [1.6, 1.6, 1.6, 1.4], "600 K": [1.5, 1.5, 1.5, 1.5], "900 K": [1.5, 1.5, 1.5, 1.5]}, "highest_power_factor_over_relaxation_time_1e10_W_per_m_K2_s": {"300 K": 6.9, "600 K": 17, "900 K": 31}, "doping_at_that_power_factor_per_cm3": {"300 K": 1e+20, "600 K": 4e+20, "900 K": 7e+20}, "seebeck_coefficient_at_that_power_factor_microvolt_per_K": {"300 K": -144, "600 K": -146, "900 K": -141}, "gap_of_these_bands_eV": 1.75}, "structure": {"cell": {"a": 12.732, "b": 3.824, "c": 9.488, "beta": 125.86}, "sites": [["Bi", "4i", 0.1731, 0, 0.7301], ["In", "2a", 0, 0, 0], ["S", "4i", 0.2016, 0, 0.3123], ["S", "4i", 0.3849, 0, 0.0607], ["F", "2d", 0, 0.5, 0.5]], "relaxed_in": "r²SCAN", "starting_structure": "a calculated one from the Open Quantum Materials Database"}, "ground_state": {"method": "r²SCAN", "program": "dft", "energy_above_hull_meV_per_atom": 65, "magnetic_order": "none"}, "notes_on_the_results": {"notes": ["The bands have a gap of 1.75 eV, against a gap of 2.01 eV without spin–orbit coupling.", "Within 0.3 eV of their bottom, the conduction bands have minima at the zone-boundary point k = (1, 0, 0) (one valley) and at a point near k = (0, 0.41, 0.5) (2 valleys, 0.29 eV higher). Here k is in the reciprocal axes of the conventional cell. Valleys with a barrier of under 15 meV between them count as one.", "The undoped values hang on the gap, and the coefficient above all on the assumption that electrons and holes have the same relaxation time. At 900 K they hold only for a perfect crystal, since a real one's defects can outnumber so few carriers. At 900 K the coefficient can be tens of μV/K off, since the sums count no state over 18 kT from the Fermi level. At 300 and 600 K the gap is too wide for the sums to give them.", "The remaining notes are on the crystal's structure and ground state.", "The crystal's relaxation moved far from the starting structure."]}, "run_times": {"this_property": ["r²SCAN+SOC single point with band energies, 3 runs (8 atoms, 48 k-points): from 10 s (bands at 194 k-points) to 12 s (bands at 291 k-points) on 16 vCPUs, summing to 34 s.", "BoltzTraP2, band interpolation and Boltzmann transport (8 atoms, 8 bands, 511 irreducible k-points): 3 s on 4 vCPUs (AMD EPYC).", "BoltzTraP2, band interpolation and search for valleys (8 atoms, 8 bands, 511 irreducible k-points): 3 s on 4 vCPUs (AMD EPYC).", "Together these used 9.5 vCPU-minutes."]}}